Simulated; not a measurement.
{"material": "amorphous B₀.₆Ga₀.₄O₁.₅ on GaP", "family": "amorphous insulators on silicon, germanium and other cubic channels", "design": {"channel": "GaP", "host": "B", "guest": "Ga", "share": 0.4, "nitrogen": 0}, "what": "one cell of amorphous B₀.₆Ga₀.₄O₁.₅", "formula": "Ga20B30O75", "method": "Quenched from the melt with the learned potential PET-MAD, which also gave the vibrations, and relaxed with its cell in r²SCAN (our DFT code). The gap with vibrations is from one snapshot, so its difference from the gap at rest is noisy. A gap is at Γ. It passes over one filled level for every 20 anions, and up to as many empty ones that are spread over fewer than ten atoms. The optical permittivity is from r²SCAN in VASP.", "check_against_measurements": {"summary": "This method failed its check, against internal photoemission from one group on 12 channels and photoemission from seven groups on silicon. Between channels, a change in the insulator's conduction edge over the channel's valence edge was 0.68 eV off (root mean square), where 0.5 was allowed and predicting no change gives 0.70. A change of insulator was 0.69 eV off for electrons, against 0.64, and 0.87 for holes, against 0.92. Without silica, both were about twice as far off as predicting no change. Against internal photoemission, the conduction edges of insulators other than silica lay 0.5 eV too low on silicon, on average, and 0.5 eV too high on germanium. Barriers for holes were 0.7 eV too high on average, and Al₂O₃'s and HfO₂'s on silicon 0.9 to 2.3 eV too high. Nine of the alloy channels weren't compared, SiGe among them. The channel's gap, which the barrier for electrons subtracts, is unchecked, as are the density, the permittivity and the bonds.", "properties": {}}, "caveats": ["By our own rule, a cell is partly crystallised if its cations' strongest Bragg peak is over half a perfect crystal's. Glassy ones have 0.15 to 0.4 of it, and some lie between.", "The hybrid's gaps of these glasses can miss those of real films by about 2 eV either way. Silica's is 9.9 eV against a measured 8.9 (Afanas'ev and Stesmans, 2000)."], "quench_ps": 14.1, "partly_crystallised": false, "density_g_cm3": 2.907, "optical_permittivity_zz": 2.37, "gap_ev": {"r2scan": 4.093, "hse06": 5.291, "dielectric_dependent_pbe0": 7.832, "dielectric_dependent_pbe0_with_vibrations": 7.223}, "cations": {"B": {"anions_around": 3.033, "median_bond_angstrom": 1.37}, "Ga": {"anions_around": 4.35, "median_bond_angstrom": 1.872}}, "largest_force_left_ev_angstrom": 0.039, "structure_from_learned_potential": {"lattice_angstrom": [[11.976, 0.0, 0.0], [0.0, 11.976, 0.0], [0.0, 0.0, 11.976]], "sites_fractional": [["O", 0.0745, 0.4377, 0.1367], ["O", 0.1156, 0.205, 0.5223], ["O", 0.4011, 0.6949, 0.8945], ["O", 0.2904, 0.8972, 0.0786], ["B", 0.0579, 0.4041, 0.64], ["O", 0.2559, 0.1597, 0.9376], ["B", 0.8128, 0.0551, 0.3553], ["O", 0.6223, 0.6723, 0.9618], ["B", 0.2791, 0.2013, 0.0389], ["O", 0.0892, 0.3266, 0.7153], ["O", 0.4622, 0.2975, 0.4526], ["O", 0.5716, 0.6448, 0.559], ["B", 0.9002, 0.5329, 0.6164], ["O", 0.738, 0.7983, 0.7455], ["B", 0.7856, 0.3722, 0.2337], ["O", 0.6452, 0.8994, 0.9617], ["B", 0.4399, 0.1097, 0.5849], ["B", 0.3003, 0.7, 0.8459], ["B", 0.5568, 0.9723, 0.949], ["B", 0.1487, 0.1383, 0.8993], ["Ga", 0.981, 0.9504, 0.4907], ["Ga", 0.0117, 0.3571, 0.2448], ["Ga", 0.0649, 0.1827, 0.6857], ["B", 0.0449, 0.5368, 0.09], ["O", 0.1938, 0.2066, 0.1229], ["B", 0.0336, 0.7278, 0.5224], ["Ga", 0.189, 0.8317, 0.1725], ["O", 0.9787, 0.7317, 0.621], ["B", 0.3471, 0.7303, 0.6425], ["O", 0.7392, 0.0721, 0.6521], ["O", 0.1644, 0.1092, 0.3557], ["B", 0.8168, 0.5455, 0.4257], ["O", 0.4671, 0.8078, 0.1127], ["O", 0.3004, 0.9715, 0.3127], ["Ga", 0.7687, 0.9252, 0.0772], ["O", 0.4132, 0.8227, 0.6646], ["Ga", 0.6589, 0.0237, 0.5387], ["B", 0.4697, 0.9083, 0.6225], ["O", 0.1177, 0.9524, 0.2397], ["O", 0.0637, 0.1571, 0.9788], ["O", 0.6713, 0.4903, 0.0179], ["O", 0.9805, 0.4818, 0.6752], ["Ga", 0.5448, 0.8561, 0.2391], ["B", 0.385, 0.0467, 0.2938], ["O", 0.9474, 0.5896, 0.1147], ["O", 0.3705, 0.1579, 0.2904], ["O", 0.6666, 0.9361, 0.1908], ["O", 0.7644, 0.5842, 0.8641], ["O", 0.0966, 0.4045, 0.5312], ["O", 0.0874, 0.772, 0.061], ["O", 0.7735, 0.7877, 0.4903], ["B", 0.6063, 0.1621, 0.9854], ["Ga", 0.6263, 0.0878, 0.2396], ["O", 0.5112, 0.3684, 0.1448], ["O", 0.4149, 0.5781, 0.1197], ["O", 0.3345, 0.5498, 0.374], ["O", 0.4901, 0.0023, 0.2782], ["O", 0.5785, 0.0774, 0.9142], ["O", 0.5677, 0.897, 0.5605], ["Ga", 0.6224, 0.766, 0.4827], ["O", 0.923, 0.1409, 0.6601], ["Ga", 0.2377, 0.6689, 0.4063], ["B", 0.5354, 0.2136, 0.4282], ["Ga", 0.8628, 0.7613, 0.3554], ["O", 0.6895, 0.4311, 0.2524], ["Ga", 0.8508, 0.1666, 0.1293], ["O", 0.9178, 0.0437, 0.3909], ["O", 0.5342, 0.1251, 0.5153], ["B", 0.6475, 0.4774, 0.3484], ["O", 0.7872, 0.1165, 0.2615], ["O", 0.8121, 0.5867, 0.6699], ["O", 0.8313, 0.8012, 0.0018], ["O", 0.1203, 0.6628, 0.5002], ["O", 0.8308, 0.6159, 0.3385], ["O", 0.6314, 0.2627, 0.9422], ["O", 0.7154, 0.4913, 0.4395], ["Ga", 0.4749, 0.6711, 0.0242], ["O", 0.4809, 0.4844, 0.6077], ["B", 0.1906, 0.0063, 0.3015], ["B", 0.0832, 0.1912, 0.0841], ["B", 0.1316, 0.1062, 0.4666], ["Ga", 0.6404, 0.3509, 0.0629], ["O", 0.5373, 0.5073, 0.353], ["O", 0.3344, 0.366, 0.2147], ["O", 0.8761, 0.8222, 0.2176], ["B", 0.1388, 0.6899, 0.9906], ["Ga", 0.8411, 0.7933, 0.6383], ["O", 0.1297, 0.1036, 0.796], ["B", 0.4116, 0.3203, 0.139], ["O", 0.431, 0.0148, 0.6436], ["O", 0.4477, 0.947, 0.9723], ["B", 0.1447, 0.3188, 0.4718], ["O", 0.1167, 0.0091, 0.521], ["O", 0.555, 0.7582, 0.3497], ["O", 0.6105, 0.1505, 0.1009], ["B", 0.363, 0.2717, 0.5034], ["Ga", 0.2516, 0.2564, 0.2912], ["O", 0.6281, 0.5454, 0.729], ["B", 0.8519, 0.0566, 0.6483], ["O", 0.3572, 0.1868, 0.5814], ["O", 0.1194, 0.3204, 0.3476], ["Ga", 0.7203, 0.7806, 0.8919], ["O", 0.7811, 0.3102, 0.1345], ["O", 0.8993, 0.5323, 0.5029], ["Ga", 0.9337, 0.7387, 0.1025], ["O", 0.9938, 0.8051, 0.4362], ["B", 0.7362, 0.5711, 0.7532], ["O", 0.3815, 0.2406, 0.0629], ["O", 0.2224, 0.7272, 0.2715], ["O", 0.8401, 0.0511, 0.0389], ["B", 0.3976, 0.8852, 0.0539], ["O", 0.8745, 0.3721, 0.3017], ["O", 0.2036, 0.7229, 0.9046], ["B", 0.5643, 0.5548, 0.6355], ["B", 0.6838, 0.5732, 0.9498], ["O", 0.2707, 0.3188, 0.4584], ["O", 0.345, 0.6897, 0.5336], ["O", 0.1204, 0.5807, 0.0129], ["Ga", 0.4172, 0.5036, 0.2463], ["O", 0.8926, 0.9477, 0.6187], ["O", 0.7184, 0.0075, 0.4027], ["O", 0.6012, 0.2048, 0.3426], ["O", 0.9988, 0.2163, 0.1575], ["O", 0.2905, 0.6863, 0.7299], ["Ga", 0.4442, 0.5648, 0.4815]]}, "structure_after_r2scan": {"lattice_angstrom": [[12.185, 0.423, 0.099], [0.423, 12.451, 0.233], [0.099, 0.233, 11.007]], "sites_fractional": [["O", 0.0633, 0.4409, 0.1172], ["O", 0.1086, 0.1846, 0.5257], ["O", 0.422, 0.7142, 0.8797], ["O", 0.2862, 0.8916, 0.0433], ["B", 0.0291, 0.3715, 0.6616], ["O", 0.2696, 0.1579, 0.921], ["B", 0.8136, 0.0549, 0.3641], ["O", 0.6335, 0.6858, 0.9885], ["B", 0.2858, 0.2072, 0.0245], ["O", 0.0461, 0.2885, 0.7425], ["O", 0.4493, 0.2938, 0.476], ["O", 0.5656, 0.6545, 0.564], ["B", 0.89, 0.5186, 0.6195], ["O", 0.7297, 0.7751, 0.743], ["B", 0.7866, 0.3661, 0.2261], ["O", 0.5869, 0.9005, 0.9115], ["B", 0.4401, 0.1086, 0.6221], ["B", 0.3211, 0.7055, 0.8365], ["B", 0.5412, 0.9945, 0.95], ["B", 0.1701, 0.1186, 0.8918], ["Ga", 0.9917, 0.933, 0.4966], ["Ga", 0.0097, 0.3563, 0.2336], ["Ga", 0.0533, 0.1525, 0.6927], ["B", 0.0376, 0.5412, 0.0686], ["O", 0.2, 0.2128, 0.1159], ["B", 0.0395, 0.7085, 0.5311], ["Ga", 0.1854, 0.8336, 0.1463], ["O", 0.9791, 0.7029, 0.6351], ["B", 0.3501, 0.7425, 0.6167], ["O", 0.7451, 0.0339, 0.684], ["O", 0.1696, 0.1014, 0.3459], ["B", 0.823, 0.5536, 0.4119], ["O", 0.4647, 0.8263, 0.1158], ["O", 0.3144, 0.9848, 0.2728], ["Ga", 0.8062, 0.936, 0.1008], ["O", 0.3915, 0.8402, 0.6346], ["Ga", 0.6564, 0.0161, 0.5631], ["B", 0.4654, 0.913, 0.6308], ["O", 0.1288, 0.9544, 0.2261], ["O", 0.0844, 0.1326, 0.9781], ["O", 0.6462, 0.5001, 0.0325], ["O", 0.9557, 0.4552, 0.6934], ["Ga", 0.5576, 0.8777, 0.2308], ["B", 0.3933, 0.0573, 0.2875], ["O", 0.9406, 0.5989, 0.0913], ["O", 0.3729, 0.1634, 0.2999], ["O", 0.671, 0.9585, 0.1729], ["O", 0.7679, 0.5778, 0.8826], ["O", 0.0789, 0.3759, 0.5483], ["O", 0.0818, 0.7714, 0.0373], ["O", 0.7781, 0.7893, 0.4932], ["B", 0.6042, 0.1789, 0.9835], ["Ga", 0.6298, 0.0998, 0.2512], ["O", 0.4932, 0.3806, 0.1333], ["O", 0.4065, 0.6014, 0.1216], ["O", 0.3347, 0.5389, 0.3741], ["O", 0.5006, 0.0139, 0.2902], ["O", 0.5863, 0.0895, 0.9219], ["O", 0.5677, 0.8984, 0.5728], ["Ga", 0.6289, 0.7692, 0.4932], ["O", 0.919, 0.1072, 0.6715], ["Ga", 0.2373, 0.66, 0.3921], ["B", 0.5312, 0.2152, 0.4552], ["Ga", 0.8694, 0.763, 0.3563], ["O", 0.6837, 0.4118, 0.2525], ["Ga", 0.8606, 0.172, 0.124], ["O", 0.9168, 0.0263, 0.3944], ["O", 0.5358, 0.1277, 0.551], ["B", 0.6494, 0.4809, 0.3424], ["O", 0.7897, 0.1255, 0.2669], ["O", 0.8007, 0.5781, 0.6659], ["O", 0.8232, 0.8246, 0.9889], ["O", 0.1286, 0.6467, 0.5048], ["O", 0.8418, 0.6282, 0.3225], ["O", 0.622, 0.2745, 0.9258], ["O", 0.7205, 0.5125, 0.4245], ["Ga", 0.479, 0.6915, 0.0305], ["O", 0.4851, 0.5, 0.6213], ["B", 0.2021, 0.0091, 0.2793], ["B", 0.0943, 0.1857, 0.0803], ["B", 0.1304, 0.0912, 0.463], ["Ga", 0.6337, 0.3566, 0.0573], ["O", 0.5397, 0.5118, 0.348], ["O", 0.3209, 0.3712, 0.2075], ["O", 0.8888, 0.8321, 0.2076], ["B", 0.1426, 0.6869, 0.9754], ["Ga", 0.8477, 0.7797, 0.6485], ["O", 0.1533, 0.0766, 0.7854], ["B", 0.3994, 0.3304, 0.1258], ["O", 0.4367, 0.0118, 0.6798], ["O", 0.4408, 0.9969, 0.0131], ["B", 0.1333, 0.2986, 0.4805], ["O", 0.1177, 0.9954, 0.5206], ["O", 0.5862, 0.7723, 0.3394], ["O", 0.6111, 0.1814, 0.1098], ["B", 0.3523, 0.2628, 0.5264], ["Ga", 0.2528, 0.2602, 0.2906], ["O", 0.6244, 0.5565, 0.7509], ["B", 0.8565, 0.0239, 0.6694], ["O", 0.3528, 0.1817, 0.6155], ["O", 0.1134, 0.3104, 0.3463], ["Ga", 0.6988, 0.8009, 0.8978], ["O", 0.7873, 0.3109, 0.1179], ["O", 0.9021, 0.5249, 0.496], ["Ga", 0.9332, 0.7424, 0.0777], ["O", 0.9999, 0.7931, 0.4407], ["B", 0.7331, 0.5729, 0.766], ["O", 0.3801, 0.2542, 0.0443], ["O", 0.2016, 0.723, 0.2514], ["O", 0.861, 0.0556, 0.0376], ["B", 0.3925, 0.9054, 0.055], ["O", 0.8737, 0.3737, 0.2963], ["O", 0.2269, 0.7155, 0.9053], ["B", 0.5616, 0.5677, 0.65], ["B", 0.6835, 0.5816, 0.9697], ["O", 0.258, 0.3012, 0.4713], ["O", 0.351, 0.7038, 0.5006], ["O", 0.117, 0.5835, 0.9916], ["Ga", 0.4191, 0.4975, 0.2349], ["O", 0.9064, 0.9208, 0.639], ["O", 0.7176, 0.0151, 0.4124], ["O", 0.5985, 0.2089, 0.363], ["O", 0.005, 0.2194, 0.1498], ["O", 0.3074, 0.6893, 0.713], ["Ga", 0.4468, 0.571, 0.478]]}, "run_times": ["r²SCAN and HSE06 on the channel's crystal in our DFT code (8 atoms): 15 s on 16 vCPUs (AMD EPYC).", "melt, quench and vibrations of the glass with PET-MAD, 6 runs (125 atoms): 2,158 to 3,386 s each on 4 vCPUs (AMD EPYC).", "r²SCAN relaxation of the glass in our DFT code, 6 runs (125 atoms): 205 to 811 s each on 16 vCPUs (AMD EPYC, Intel Xeon).", "levels of the glass in our DFT code, once with HSE06 and twice with dielectric-dependent PBE0, 6 runs (125 atoms): 286 to 542 s each on 16 vCPUs (AMD EPYC).", "melt and quench of the insulator on the channel with PET-MAD, 10 runs (250 atoms): 810 to 1,609 s each on 16 vCPUs (AMD EPYC, Intel Xeon).", "r²SCAN relaxation of the stack in our DFT code, 10 runs (250 atoms): 189 to 366 s each on 16 vCPUs (AMD EPYC, Intel Xeon)."]}